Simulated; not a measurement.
{"formula": "Sr2HfO4", "space_group": "P4_2/ncm", "property": "Raman spectrum", "method": {"name": "harmonic modes at Γ, from force constants, Born charges and Raman tensors by perturbation theory in r²SCAN, with Placzek's formula for a powder's areas at 532 nm and 300 K, off resonance", "program": "The DFT code, with our own scripts for the modes, their symmetries and their areas", "known_error": "In our tests on 40 insulators, half of 110 measured Raman lines were met within 1.4%, and nine in ten within 7%; the line of largest area was the one that is measured strongest in 8 of 10 crystals (whose spectra we took from memory), and no efficiency was set against a measured one."}, "notes": ["Strongest means of largest area. Widths aren't calculated, and a narrow line may stand taller.", "Only a few kinds of bond are examined in naming a mode's motion, so it may also stretch others.", "The values leave out spin–orbit coupling.", "The remaining notes are on the crystal's structure and ground state.", "The gap in r²SCAN is typically 20 to 30% too narrow, by our tests."], "caution": "Some of these results are doubtful; see the notes after them.", "structure": {"origin_choice": 2, "cell": {"a": 5.821, "c": 12.575}, "sites": [["Sr", "8i", 0.0139, 0.0139, 0.1483], ["Hf", "4c", 0, 0, 0.5], ["O", "4a", 0.75, 0.25, 0], ["O", "4e", 0.25, 0.25, 0.4736], ["O", "8i", 0.0444, 0.0444, 0.6636]], "relaxed_in": "r²SCAN", "starting_structure": "a calculated one from the Materials Project"}, "values": {"lines_allowed_by_symmetry": 23, "strongest_line_cm-1": 591, "strongest_line_percent_of_area": 16, "strongest_line_efficiency_1e-9_per_cm_per_sr": 28, "total_efficiency_1e-9_per_cm_per_sr": 180, "lines": [{"frequency_cm-1": 44, "symmetry": "Eg", "area_percent_of_strongest": null, "kinetic_energy_and_motion": "O 88%"}, {"frequency_cm-1": 95, "symmetry": "B1g", "area_percent_of_strongest": 86, "kinetic_energy_and_motion": "O 96%"}, {"frequency_cm-1": 102, "symmetry": "Eg", "area_percent_of_strongest": 4, "kinetic_energy_and_motion": "Sr 94%"}, {"frequency_cm-1": 116, "symmetry": "B1g", "area_percent_of_strongest": 21, "kinetic_energy_and_motion": "Sr 95%"}, {"frequency_cm-1": 125, "symmetry": "A1g", "area_percent_of_strongest": 81, "kinetic_energy_and_motion": "Sr 100%"}, {"frequency_cm-1": 126, "symmetry": "Eg", "area_percent_of_strongest": 25, "kinetic_energy_and_motion": "Sr 93%"}, {"frequency_cm-1": 142, "symmetry": "B2g", "area_percent_of_strongest": 2, "kinetic_energy_and_motion": "Sr 89%"}, {"frequency_cm-1": 161, "symmetry": "Eg", "area_percent_of_strongest": 17, "kinetic_energy_and_motion": "Sr 98%"}, {"frequency_cm-1": 162, "symmetry": "A1g", "area_percent_of_strongest": 35, "kinetic_energy_and_motion": "O 68%, Sr 32%"}, {"frequency_cm-1": 164, "symmetry": "B2g", "area_percent_of_strongest": "<1", "kinetic_energy_and_motion": "Sr 95%"}, {"frequency_cm-1": 215, "symmetry": "A1g", "area_percent_of_strongest": 27, "kinetic_energy_and_motion": "Sr 68%, O 32%"}, {"frequency_cm-1": 221, "symmetry": "B2g", "area_percent_of_strongest": 26, "kinetic_energy_and_motion": "O 91%"}, {"frequency_cm-1": 249, "symmetry": "Eg", "area_percent_of_strongest": "<1", "kinetic_energy_and_motion": "O 98%"}, {"frequency_cm-1": 275, "symmetry": "Eg", "area_percent_of_strongest": 74, "kinetic_energy_and_motion": "O 100%"}, {"frequency_cm-1": 362, "symmetry": "B1g", "area_percent_of_strongest": 16, "kinetic_energy_and_motion": "O 100%"}, {"frequency_cm-1": 373, "symmetry": "A1g", "area_percent_of_strongest": 47, "kinetic_energy_and_motion": "O 100%"}, {"frequency_cm-1": 391, "symmetry": "B2g", "area_percent_of_strongest": 9, "kinetic_energy_and_motion": "O 98%"}, {"frequency_cm-1": 413, "symmetry": "Eg", "area_percent_of_strongest": 17, "kinetic_energy_and_motion": "O 100%"}, {"frequency_cm-1": 522, "symmetry": "Eg", "area_percent_of_strongest": 26, "kinetic_energy_and_motion": "O 99%; stretches Hf–O"}, {"frequency_cm-1": 591, "symmetry": "A1g", "area_percent_of_strongest": 100, "kinetic_energy_and_motion": "O 100%; stretches Hf–O"}, {"frequency_cm-1": 622, "symmetry": "Eg", "area_percent_of_strongest": 3, "kinetic_energy_and_motion": "O 100%; stretches Hf–O"}, {"frequency_cm-1": 653, "symmetry": "B2g", "area_percent_of_strongest": "<1", "kinetic_energy_and_motion": "O 96%; stretches Hf–O"}, {"frequency_cm-1": 822, "symmetry": "Eg", "area_percent_of_strongest": 1, "kinetic_energy_and_motion": "O 100%; stretches Hf–O"}], "optical_modes_by_where_symmetry_allows_them": {"Raman": "5A1g + 3B1g + 5B2g + 10Eg", "infrared": "7A2u + 12Eu", "neither Raman nor infrared": "3A1u + 3A2g + 8B1u + 3B2u"}, "mean_electronic_permittivity": 3.76}, "ground_state": {"method": "r²SCAN", "program": "dft", "energy_above_hull_meV_per_atom": 11, "magnetic_order": "none"}, "notes_on_the_results": {"notes": ["Its lines under 50 cm⁻¹ aren't counted among the strongest, in the shares or in the efficiencies. They lie close to the laser's own line, and their areas go nearly as the inverse square of an unsure frequency. As calculated, and in percent of the strongest line above 50 cm⁻¹, the area is under 1 at 44 cm⁻¹.", "The line at 95 cm⁻¹ is 86% as strong as the strongest, so a small error could make them change places.", "In the vibration at 591 cm⁻¹, with the largest move of an atom taken as 0.1 Å, the first-order changes of length include 0.00 to +0.10 Å for Hf–O (2.06 to 2.09 Å long, and changing most at 2.09) and −0.09 to 0.00 Å for Sr–O (2.41 to 2.78 Å long, and changing most at 2.41).", "For the three strongest lines above 50 cm⁻¹, the sites with at least 15% of the kinetic energy are: O3 (99%) in the A1g line at 591 cm⁻¹; O3 (57%) and O1 (39%) in the B1g line at 95 cm⁻¹; Sr (100%) in the A1g line at 125 cm⁻¹. An element's sites are numbered in the structure's order.", "A separate calculation of its harmonic spectrum, by frozen waves, found no imaginary mode at its own wavevectors."]}, "run_times": {"this_property": ["r²SCAN DFPT Γ-point phonons, permittivity and Born charges with their ground state (28 atoms, 32 k-points, further k-points of its own for the field's response): 1.8 min on 16 vCPUs (AMD EPYC).", "r²SCAN DFPT Raman tensors and χ⁽²⁾ with their ground state (28 atoms, 18 k-points, 75-point k-mesh for the density and further k-points of its own for the field's response): 3.3 min on 16 vCPUs (AMD EPYC).", "Together these used 82 vCPU-minutes."]}}